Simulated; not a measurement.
{"film": "amorphous SiO₂", "guest": "La", "charge": "+1", "method": "Plane-wave PAW DFT in our DFT code, at Γ, in fixed periodic cells with one added atom of the guest. Many starts were proposed by a learned potential, and r²SCAN found every structure here, with a cutoff of 330 eV, coarse grids and a held total spin. Energies are single points at those structures, with a free spin and the program's search for lower electronic states, in r²SCAN, r²SCAN+rVV10 and PBEsol at 570 eV, and in HSE06 and DD-PBE0 at 510 eV. (The cutoffs are smooth, and the program's warnings quote their upper ends, 10% higher.) Another method may prefer another site, spin or path than r²SCAN's. DD-PBE0 is PBE0 with 1/ε∞ of exact exchange, here 0.47. A full shell with a wide gap was tested for a magnetic state only in r²SCAN. There is no spin–orbit coupling, and no thermal or zero-point term. A cell's highest filled and lowest empty Kohn–Sham levels are given where they lie at the guest, shifted for its images, which can put them outside the gap.", "cells": "The film is modelled by 6 periodic cells, with no surface, which were chosen from 12 for a low energy, a wide gap and few dangling bonds. First the learned potential PET-MAD-S 1.6 quenched them from the melt at a median rate of about 80 K/ps, with springs to keep hot anions from pairing. r²SCAN, in an earlier build of our DFT code, then aged each by keeping whichever of over 100 local disturbances lowered it, and r²SCAN+rVV10 relaxed it to zero stress. This record uses 4 of them.", "check_against_measurements": "This missed its check. In SiO₂, r²SCAN's barriers of Na⁺ and Cu⁺ are 32% and 19% under those from transit times in thermal oxide: 0.66 eV (Stagg, Appl. Phys. Lett., 1977) and 0.93 ± 0.2 eV (Shacham-Diamand et al., J. Electrochem. Soc., 1993, where the charge is our assumption). Ag⁺'s and Cs⁺'s are 56% and 35% under measurements that may include an ion's injection or its release from a trap.", "known_errors": "Cells' barriers scatter by a median 21% of their mean. A missed chain leaves a barrier too high, and a missed site too low. Searched twice as hard from another seed, 11 barriers under 2.8 eV moved by a mean of 7% (37% at worst). Higher ones are usually too high: 11 moved by a mean of 12% (39% at worst), mostly downwards. The RPA, at r²SCAN's structures, differed from 113 full shells' barriers by a mean of 4%, and VASP's r²SCAN from 14 barriers by 1%. In cells four times as large, 9 barriers at charge +1 moved by a mean of 1.4%, and 3 other saddles weren't found again. Real films have rarer and deeper traps, and other defects, than a few small cells do.", "film_alone": {"atoms_in_a_cell": {"O": 72, "Si": 36}, "density_g_per_cm3": 2.24, "r²SCAN_permittivity_at_Γ_as_a_median_of_three_cells": {"static": 3.82, "optical": 2.14}, "gap_at_Γ_eV": {"r²SCAN": 6.39, "r²SCAN+rVV10": 6.27, "PBEsol": 5.66, "HSE06": 7.5, "DD-PBE0": 10.58}}, "definitions": "A cell's barrier is the highest top on the lowest chain of hops found that takes the guest from its lowest site to a site at least 10 Å away, and counts from the lowest site. The search, in r²SCAN, pulled the guest from the low sites in many directions, ran elastic bands between some of them, converged the saddles that mattered, and relaxed to both sides of each. The other methods were run only at the first site and r²SCAN's one or two highest tops, so they can miss their own highest. It's that atom's own barrier, with no field and no other defect. The charge is the whole cell's, and the barrier has no correction for its images. The film's strain energy is that of its atoms as they stand, with the guest taken away, over the untouched film. Its lasting change compares the last site with the first, each emptied and relaxed. Two of the film's atoms count as bonded up to 0.33 Å over their covalent radii's sum, unless both are Si, Ge, B or P and they share two or more N, O or C neighbours. A bond is listed as broken or made only if their distance also changes by over 0.5 Å, and a metal's contacts with metals, Si or Ge aren't listed.", "this_charge's_mean_energy_over_the_stablest_at_mid-gap_eV": {"r²SCAN": 0.0, "HSE06": 0.0}, "mean_barrier_eV": {"r²SCAN": 2.76, "r²SCAN+rVV10": 2.74, "PBEsol": 2.61, "HSE06": 2.85, "DD-PBE0": 2.91}, "methods_spread_percent_of_r²SCAN's": 11, "methods_agree_on_the_cells'_order": false, "rates": {"about": "log₁₀ of the rate a second of such a move, from each method's mean barrier, with an assumed prefactor of 10¹³ a second, no field, and the film and the charge unchanged. An error of 0.2 eV is 1.5 powers of ten at 400 °C.", "100 °C": {"r²SCAN": -24.3, "r²SCAN+rVV10": -24.0, "PBEsol": -22.3, "HSE06": -25.5, "DD-PBE0": -26.3, "r²SCAN's_slowest_and_fastest_cells": [-31.2, -21.4]}, "400 °C": {"r²SCAN": -7.7, "r²SCAN+rVV10": -7.5, "PBEsol": -6.5, "HSE06": -8.3, "DD-PBE0": -8.8, "r²SCAN's_slowest_and_fastest_cells": [-11.5, -6.1]}}, "by_cell": {"cell 1": {"search": "10 paths that a learned potential proposed, 763 pulls (102 of them drawing together atoms of the film that had lost a bond) and 21 bands met 283 sites and 65 converged saddles, in 27,768 force calls, of which the last 7,386 gained little or nothing.", "barrier_eV": {"r²SCAN": 3.27, "r²SCAN+rVV10": 3.34, "PBEsol": 3.16, "HSE06": 3.29, "DD-PBE0": 3.42}, "r²SCAN": {"lowest_site": {"film's_bonds_changed": {"broken": {"Si–O": 1}}, "neighbours_Å": "O 2.09, O 2.49, O 2.51, O 2.62, O 2.66, O 2.82, O 2.86, O 3.15, O 3.29", "guest's_Bader_charge_e": 2.24, "cell's_moment_μB": 0, "highest_filled_level": {"over_the_film's_valence_edge_eV": 2.36, "share_on_the_guest": 0.0}, "lowest_empty_level": {"over_the_film's_valence_edge_eV": 4.71, "share_on_the_guest": 0.89}, "film's_strain_energy_eV": 8.02, "atoms_within_3.6_Å_of_the_guest_xyz": "O 0.32 -2.04 -0.31; O -2.39 -0.56 0.40; O -1.58 -0.27 -1.93; O -0.93 -0.37 2.42; O 0.86 1.61 -1.94; O 1.58 -0.41 2.30; O 2.85 -0.09 0.16; O 1.18 2.92 0.22; Si -2.54 -0.49 2.01; O -1.13 2.95 -0.92; Si 0.46 3.02 -1.23; Si -3.24 -0.09 -1.15; Si 0.37 -0.44 3.41; Si 3.07 -0.65 1.68; Si 0.06 -3.41 -1.07"}, "highest_top": {"distance_from_the_lowest_site_Å": 7.1, "film's_bonds_changed_since_then": {"broken": {"Si–O": 2}, "made": {"Si–O": 1, "Si–Si": 1}}, "neighbours_Å": "O 1.84, O 2.58, O 2.66, O 2.86, O 2.87, O 2.91, O 3.05, O 3.16", "guest's_Bader_charge_e": 1.95, "cell's_moment_μB": 0, "highest_filled_level": {"over_the_film's_valence_edge_eV": 1.25, "share_on_the_guest": 0.24}, "film's_strain_energy_eV": 9.39, "atoms_within_3.6_Å_of_the_guest_xyz": "O 0.82 -1.36 0.94; O -1.00 0.36 2.35; O 1.85 -0.71 -1.76; O 0.81 2.15 1.71; O -2.74 -0.37 0.76; O -2.36 -0.27 -1.69; O -0.23 -2.34 -1.94; Si 0.70 -1.28 -2.75; O -0.27 -0.05 -3.15; Si 0.17 1.27 2.98; Si -2.40 -0.48 2.34; Si -1.74 0.63 -2.92"}, "hops": [{"top_eV": 3.01, "neighbours_at_the_top_Å": "O 2.22, O 2.38, O 2.38, O 2.41, O 2.55, O 2.71, O 2.81", "next_site_eV": 0.71, "neighbours_there_Å": "O 2.12, O 2.34, O 2.38, O 2.73", "guest_moves_Å": 4.0, "film's_largest_move_Å": 2.8, "lesser_sites_passed": 4}, {"top_eV": 2.11, "neighbours_at_the_top_Å": "O 2.13, O 2.21, O 2.67, O 2.91, O 2.99, Si 3.10", "next_site_eV": 1.37, "neighbours_there_Å": "O 2.12, O 2.69, O 2.81, O 2.94, Si 2.97, O 3.12, O 3.16, O 3.18, O 3.24", "guest_moves_Å": 1.7, "film's_largest_move_Å": 2.4}, {"top_eV": 2.69, "neighbours_at_the_top_Å": "O 2.69, O 2.78, Si 2.81, O 2.84, O 2.92, O 2.95, O 3.16, O 3.18", "next_site_eV": 1.81, "neighbours_there_Å": "O 2.10, O 2.82, O 2.86, Si 2.88, O 3.08, O 3.21, O 3.24", "guest_moves_Å": 1.4, "film's_largest_move_Å": 1.6}, {"top_eV": 2.77, "neighbours_at_the_top_Å": "O 2.06, O 2.77, Si 2.84, O 2.85, O 2.92, O 3.02, O 3.07, O 3.27", "next_site_eV": 1.07, "neighbours_there_Å": "O 2.01, O 2.50, O 2.69, O 2.71, O 2.92, O 2.94, O 2.95, O 3.08", "guest_moves_Å": 1.5, "film's_largest_move_Å": 1.4}, {"top_eV": 3.27, "neighbours_at_the_top_Å": "O 1.84, O 2.58, O 2.66, O 2.86, O 2.87, O 2.91, O 3.05, O 3.16", "next_site_eV": 0.84, "neighbours_there_Å": "O 2.14, O 2.19, O 2.72, O 2.81, O 2.89, O 3.08, O 3.13", "guest_moves_Å": 6.4, "film's_largest_move_Å": 6.2, "lesser_sites_passed": 2}, {"top_eV": 2.43, "neighbours_at_the_top_Å": "O 2.05, O 2.21, O 2.70, O 2.91, O 3.28", "next_site_eV": 1.87, "neighbours_there_Å": "O 2.15, O 2.21, O 2.62, O 2.67, O 2.87, O 2.94", "guest_moves_Å": 4.2, "film's_largest_move_Å": 1.8}], "film's_bonds_changed_at_the_end": {"broken": {"Si–O": 3}, "made": {"Si–O": 2, "Si–Si": 1}}, "lasting_change_in_the_film_eV": 7.09}}, "cell 2": {"search": "5 paths that a learned potential proposed, 320 pulls (35 of them drawing together atoms of the film that had lost a bond) and 14 bands met 130 sites and 30 converged saddles, in 11,268 force calls, of which the last 7,190 gained little or nothing.", "barrier_eV": {"r²SCAN": 2.54, "r²SCAN+rVV10": 2.54, "PBEsol": 2.71, "HSE06": 2.66, "DD-PBE0": 2.58}, "r²SCAN": {"lowest_site": {"film's_bonds_changed": {"broken": {"Si–O": 1}}, "neighbours_Å": "O 2.09, O 2.56, O 2.63, O 2.64, O 2.79, O 2.90, O 2.92, O 3.11, O 3.23", "guest's_Bader_charge_e": 2.28, "cell's_moment_μB": 0, "highest_filled_level": {"over_the_film's_valence_edge_eV": 1.81, "share_on_the_guest": 0.01}, "lowest_empty_level": {"over_the_film's_valence_edge_eV": 4.3, "share_on_the_guest": 0.95}, "film's_strain_energy_eV": 8.28, "atoms_within_3.6_Å_of_the_guest_xyz": "O -0.29 -1.46 -1.47; O -1.60 1.80 0.87; O -2.36 0.47 -1.05; O -0.49 2.13 -1.48; O 2.38 -0.49 -1.38; O -0.49 0.70 2.78; O 2.23 1.85 -0.40; O 1.54 -0.78 2.58; Si -2.16 2.21 -0.80; O -0.62 -2.77 1.54; Si -1.99 1.24 2.35; Si 2.65 1.08 -1.78"}, "highest_top": {"distance_from_the_lowest_site_Å": 6.1, "film's_bonds_changed_since_then": {"made": {"Si–O": 1}}, "neighbours_Å": "O 2.61, O 2.79, O 2.81, O 2.84, O 2.89, O 2.91, O 3.02", "guest's_Bader_charge_e": 1.18, "cell's_moment_μB": 2.0, "guest's_Hirshfeld_moment_μB": 1.34, "highest_filled_level": {"over_the_film's_valence_edge_eV": 5.07, "share_on_the_guest": 0.64}, "film's_strain_energy_eV": 1.01, "atoms_within_3.6_Å_of_the_guest_xyz": "O -1.89 -0.33 1.77; O 2.40 -0.78 1.18; O 1.03 1.05 2.39; O 1.45 1.81 -1.63; O -1.02 -0.11 -2.70; O -1.84 -2.25 -0.08; O -2.72 0.77 -1.08; Si 2.57 0.65 1.96; O 2.88 1.57 0.68; Si -2.75 -1.59 1.11; Si -1.98 1.21 -2.48"}, "hops": [{"top_eV": 1.32, "neighbours_at_the_top_Å": "O 2.13, O 2.25, O 2.54, O 2.62, O 2.67, O 2.86, O 3.29", "next_site_eV": 0.8, "neighbours_there_Å": "O 2.12, O 2.15, O 2.53, O 2.63, O 2.70, O 2.83, O 2.93", "guest_moves_Å": 1.5, "film's_largest_move_Å": 2.1}, {"top_eV": 2.0, "neighbours_at_the_top_Å": "O 2.09, O 2.52, O 2.56, O 2.57, O 2.65, O 2.80, O 2.98, O 3.02", "next_site_eV": 0.94, "neighbours_there_Å": "O 2.13, O 2.49, O 2.65, O 2.68, O 2.82, O 3.09, O 3.33", "guest_moves_Å": 1.6, "film's_largest_move_Å": 1.5}, {"top_eV": 1.55, "neighbours_at_the_top_Å": "O 2.14, O 2.26, O 2.58, O 2.64, O 2.98, Si 3.03, O 3.10, O 3.14", "next_site_eV": 0.68, "neighbours_there_Å": "O 2.10, O 2.45, O 2.82, O 2.86, O 2.90, O 2.92, O 2.97", "guest_moves_Å": 2.7, "film's_largest_move_Å": 0.7, "lesser_sites_passed": 3}, {"top_eV": 2.29, "neighbours_at_the_top_Å": "O 2.44, O 2.47, Si 2.73, O 2.90, O 2.92, O 2.97, O 3.03, O 3.04, O 3.27", "next_site_eV": 0.65, "neighbours_there_Å": "O 2.16, O 2.55, O 2.90, O 2.91, O 3.02, O 3.09, O 3.10", "guest_moves_Å": 4.0, "film's_largest_move_Å": 1.2, "lesser_sites_passed": 3}, {"top_eV": 2.54, "top_is": "the highest point of a pull or a band, as no saddle converged", "neighbours_at_the_top_Å": "O 2.61, O 2.79, O 2.81, O 2.84, O 2.89, O 2.91, O 3.02", "next_site_eV": 1.26, "neighbours_there_Å": "O 2.15, O 2.43, O 2.61, O 2.88, O 3.08, O 3.33", "guest_moves_Å": 2.1, "film's_largest_move_Å": 1.2, "lesser_sites_passed": 1}, {"top_eV": 1.99, "neighbours_at_the_top_Å": "O 2.03, O 2.84, O 2.94, Si 3.01", "next_site_eV": 1.56, "neighbours_there_Å": "O 2.12, O 2.63, O 2.85, O 2.86, Si 2.99, O 3.21, O 3.31", "guest_moves_Å": 3.7, "film's_largest_move_Å": 1.2}], "film's_bonds_changed_at_the_end": {"broken": {"Si–O": 1}, "made": {"Si–O": 1}}, "lasting_change_in_the_film_eV": 0.0}}, "cell 3": {"search": "15 paths that a learned potential proposed, 351 pulls (89 of them drawing together atoms of the film that had lost a bond) and 22 bands met 212 sites and 78 converged saddles, in 18,069 force calls, of which the last 4,137 gained little or nothing.", "barrier_eV": {"r²SCAN": 2.67, "r²SCAN+rVV10": 2.63, "PBEsol": 2.3, "HSE06": 2.8, "DD-PBE0": 3.06}, "r²SCAN": {"lowest_site": {"film's_bonds_changed": {"broken": {"Si–O": 2}}, "neighbours_Å": "O 2.13, O 2.18, O 2.64, O 2.71, O 2.74, O 2.75", "guest's_Bader_charge_e": 2.23, "cell's_moment_μB": 0, "highest_filled_level": {"over_the_film's_valence_edge_eV": 0.12, "share_on_the_guest": 0.01}, "lowest_empty_level": {"over_the_film's_valence_edge_eV": 4.31, "share_on_the_guest": 0.01}, "film's_strain_energy_eV": 10.04, "atoms_within_3.6_Å_of_the_guest_xyz": "O -1.11 -1.59 0.90; O 1.92 -0.47 -0.92; O -0.12 2.47 -0.92; O 0.57 0.45 2.61; O 1.28 2.16 1.10; O -0.73 0.67 -2.56; O 2.14 -2.30 0.85; Si 1.31 2.98 -0.29; Si 2.70 -1.82 -0.61; O -2.86 -0.54 -1.67; Si -0.57 2.32 -2.49; Si -1.82 -2.06 2.24; Si 1.67 1.75 2.65"}, "highest_top": {"distance_from_the_lowest_site_Å": 4.6, "film's_bonds_changed_since_then": {"broken": {"Si–O": 2}, "made": {"Si–O": 2, "Si–Si": 1}}, "neighbours_Å": "O 2.11, O 2.44, O 2.66, O 2.72, O 2.79, O 2.81, O 2.94", "guest's_Bader_charge_e": 2.26, "cell's_moment_μB": 0, "lowest_empty_level": {"over_the_film's_valence_edge_eV": 3.65, "share_on_the_guest": 0.96}, "film's_strain_energy_eV": 11.04, "atoms_within_3.6_Å_of_the_guest_xyz": "O -1.82 0.82 -0.69; O -0.90 -2.20 -0.53; O -0.91 1.15 2.22; O -0.26 0.66 -2.63; O -0.16 -1.19 2.52; O -0.02 2.79 0.33; O 1.26 -1.96 -1.80; Si -1.66 1.45 -2.16; Si -0.14 -2.84 -1.85; Si -0.73 2.76 1.85; Si -0.65 0.05 3.47; Si -2.23 -2.81 0.28"}, "hops": [{"top_eV": 1.62, "neighbours_at_the_top_Å": "O 2.22, O 2.25, O 2.42, O 2.48, O 2.65, O 2.91, O 3.00", "next_site_eV": 0.75, "neighbours_there_Å": "O 2.13, O 2.34, O 2.46, O 2.74, O 2.74, O 2.79, O 3.24", "guest_moves_Å": 3.7, "film's_largest_move_Å": 3.2, "lesser_sites_passed": 5}, {"top_eV": 1.52, "neighbours_at_the_top_Å": "O 2.06, O 2.39, O 2.54, O 2.80", "next_site_eV": 0.47, "neighbours_there_Å": "O 2.10, O 2.56, O 2.66, O 2.73, O 2.94", "guest_moves_Å": 3.8, "film's_largest_move_Å": 0.6, "lesser_sites_passed": 2}, {"top_eV": 1.93, "neighbours_at_the_top_Å": "O 2.27, O 2.27, O 2.57, Si 2.81, O 2.84", "next_site_eV": 0.94, "neighbours_there_Å": "O 2.10, O 2.51, Si 2.92, O 2.92, O 2.95, O 3.22", "guest_moves_Å": 2.7, "film's_largest_move_Å": 1.3}, {"top_eV": 2.46, "neighbours_at_the_top_Å": "O 2.12, O 2.46, O 2.71, O 2.76, O 2.80, O 2.87, O 3.05, O 3.06", "next_site_eV": 1.88, "neighbours_there_Å": "O 2.20, O 2.48, O 2.75, O 2.77, O 2.78, O 2.79, O 2.94, O 3.00", "guest_moves_Å": 1.9, "film's_largest_move_Å": 1.2, "lesser_sites_passed": 1}, {"top_eV": 2.67, "neighbours_at_the_top_Å": "O 2.11, O 2.44, O 2.66, O 2.72, O 2.79, O 2.81, O 2.94", "next_site_eV": 0.78, "neighbours_there_Å": "O 2.15, O 2.27, O 2.47, O 2.52, O 2.65, O 2.83, O 2.94", "guest_moves_Å": 5.3, "film's_largest_move_Å": 1.7, "lesser_sites_passed": 4}, {"top_eV": 2.22, "neighbours_at_the_top_Å": "O 2.07, O 2.40, O 2.54, O 2.56, O 2.70, O 2.79, O 3.22, O 3.31", "next_site_eV": 1.98, "neighbours_there_Å": "O 2.09, O 2.36, O 2.41, O 2.67, O 3.02", "guest_moves_Å": 2.3, "film's_largest_move_Å": 1.0}], "film's_bonds_changed_at_the_end": {"broken": {"Si–O": 1}, "made": {"Si–O": 2, "Si–Si": 1}}, "lasting_change_in_the_film_eV": 0.0}}, "cell 4": {"search": "15 paths that a learned potential proposed, 669 pulls (69 of them drawing together atoms of the film that had lost a bond) and 32 bands met 245 sites and 86 converged saddles, in 24,844 force calls, of which the last 3,871 gained little or nothing.", "barrier_eV": {"r²SCAN": 2.55, "r²SCAN+rVV10": 2.45, "PBEsol": 2.28, "HSE06": 2.64, "DD-PBE0": 2.57}, "r²SCAN": {"lowest_site": {"film's_bonds_changed": {"broken": {"Si–O": 2}, "made": {"Si–Si": 1}}, "neighbours_Å": "O 2.13, O 2.15, O 2.72, O 2.84, O 2.86, O 3.06", "cell's_moment_μB": 0, "lowest_empty_level": {"over_the_film's_valence_edge_eV": 4.59, "share_on_the_guest": 0.93}, "film's_strain_energy_eV": 9.21, "atoms_within_3.6_Å_of_the_guest_xyz": "O 1.32 0.48 -1.60; O -0.95 1.87 -0.47; O 2.05 -0.51 1.71; O 1.75 -2.24 0.02; O 1.12 1.84 1.87; O -1.15 1.13 2.61; Si 2.95 -1.60 0.90; Si 2.40 0.95 2.37; Si -0.76 3.42 -0.09; O -0.76 -1.38 3.17; Si 1.52 1.40 -2.91; Si -0.23 2.49 2.56"}, "highest_top": {"distance_from_the_lowest_site_Å": 11.6, "film's_bonds_changed_since_then": {"broken": {"Si–O": 1, "Si–Si": 1}, "made": {"Si–O": 2}}, "neighbours_Å": "O 2.12, O 2.48, O 2.48, O 2.68, O 2.81, O 2.82, O 3.11, O 3.21, Si 3.62", "guest's_Bader_charge_e": 2.12, "cell's_moment_μB": 0, "highest_filled_level": {"over_the_film's_valence_edge_eV": 2.46, "share_on_the_guest": 0.07}, "lowest_empty_level": {"over_the_film's_valence_edge_eV": 4.48, "share_on_the_guest": 0.94}, "film's_strain_energy_eV": 8.35, "atoms_within_3.6_Å_of_the_guest_xyz": "O -2.04 0.54 0.15; O 1.04 -1.63 1.55; O -0.89 1.26 -1.95; O 0.20 -0.95 -2.50; O 1.23 -2.40 -0.79; O -0.12 0.42 2.78; Si -2.43 1.21 -1.26; O 1.93 1.44 1.96; Si 0.17 -1.18 2.89; Si -0.02 0.54 -3.13; O 1.98 2.51 -0.30; Si 0.30 -2.58 -2.11; Si 1.42 -3.01 0.70; O -1.27 -1.82 2.63; Si 0.67 1.86 2.89"}, "hops": [{"top_eV": 2.23, "neighbours_at_the_top_Å": "O 1.97, O 2.52, O 2.73, O 3.06", "next_site_eV": 0.61, "neighbours_there_Å": "O 2.10, O 2.68, O 2.69, O 2.82, O 2.93, Si 2.96, O 3.00", "guest_moves_Å": 3.6, "film's_largest_move_Å": 1.3, "lesser_sites_passed": 3}, {"top_eV": 1.67, "neighbours_at_the_top_Å": "O 2.14, O 2.24, O 2.59, O 2.69, O 2.87, O 2.95", "next_site_eV": 0.71, "neighbours_there_Å": "O 2.11, O 2.38, O 2.59, O 2.75, O 2.76, O 3.26", "guest_moves_Å": 1.1, "film's_largest_move_Å": 1.2, "lesser_sites_passed": 1}, {"top_eV": 2.36, "neighbours_at_the_top_Å": "O 2.10, O 2.41, O 2.65, Si 2.75, O 2.93, O 3.06", "next_site_eV": 1.07, "neighbours_there_Å": "O 2.20, O 2.48, O 2.54, Si 3.06, O 3.08, O 3.16, O 3.21, O 3.33", "guest_moves_Å": 5.4, "film's_largest_move_Å": 1.5, "lesser_sites_passed": 6}, {"top_eV": 2.3, "neighbours_at_the_top_Å": "O 2.56, O 2.63, O 2.75, O 2.84, O 2.85, O 2.87, O 3.04, O 3.21", "next_site_eV": 0.23, "neighbours_there_Å": "O 2.27, O 2.58, O 2.59, Si 2.80, O 3.00, O 3.06, O 3.11, O 3.13, O 3.20", "guest_moves_Å": 1.3, "film's_largest_move_Å": 1.4}, {"top_eV": 2.08, "neighbours_at_the_top_Å": "O 2.44, O 2.48, O 2.57, Si 2.70, O 2.79, O 2.93, O 3.01, O 3.11", "next_site_eV": 1.29, "neighbours_there_Å": "O 2.14, O 2.47, O 2.50, O 2.59, Si 2.77, O 2.81, O 2.99", "guest_moves_Å": 2.0, "film's_largest_move_Å": 1.4}, {"top_eV": 2.55, "neighbours_at_the_top_Å": "O 2.12, O 2.48, O 2.48, O 2.68, O 2.81, O 2.82, O 3.11, O 3.21, Si 3.62", "next_site_eV": 1.55, "neighbours_there_Å": "O 2.19, O 2.48, O 2.51, O 2.53, O 2.63, O 2.72, O 2.75, O 3.01", "guest_moves_Å": 3.9, "film's_largest_move_Å": 0.9, "lesser_sites_passed": 1}], "film's_bonds_changed_at_the_end": {"broken": {"Si–O": 1, "Si–Si": 1}, "made": {"Si–O": 3}}, "lasting_change_in_the_film_eV": 0.0}}}, "doubts": ["Some of these results are doubtful; see the notes after them."], "notes_on_the_results": {"doubts": ["In cell 1 the guest leaves the film damaged, so a lower way probably exists, which may be a collective one.", "At the highest top in cell 2, the state in r²SCAN, r²SCAN+rVV10, HSE06 and DD-PBE0 has a moment of about 2 μB, but the structure was found with 0.", "The highest top in cell 2 is the highest point of a pull or a band, as no saddle converged, so it's rough.", "In cell 2 the single points put the barrier far from the search's own, so an electronic state probably differs.", "In the single step over the highest top in cell 3, one of the film's atoms moves 1.3 Å, and the guest only 0.4 Å. That may be what frees the guest, or a lower chain may avoid it."]}, "run_times": ["further relaxations at one charge, in r²SCAN at the searches' cutoff, in our DFT code, 4 runs (109 atoms): 1,270 to 1,691 s each on 8 vCPUs (AMD EPYC).", "a stretch of the search for hops, in r²SCAN at the searches' cutoff, in our DFT code, 17 runs (109 atoms): 3 to 8,151 s each on 8 vCPUs (AMD EPYC, Intel Xeon).", "searches for saddles and their ends with a learned potential, and not DFT, 8 runs (109 atoms): 578 to 839 s each on one shared H100.", "saddles from proposed paths, in r²SCAN at the searches' cutoff, in our DFT code, 4 runs (109 atoms): 3,162 to 12,708 s each on 8 vCPUs (AMD EPYC).", "a stretch of the search for hops, in r²SCAN at the searches' cutoff, in our DFT code, 5 runs (109 atoms): 4,587 to 7,396 s each on 16 vCPUs (AMD EPYC, Intel Xeon 6975P-C).", "bands that could complete a lower chain, in r²SCAN at the searches' cutoff, in our DFT code, 4 runs (109 atoms): 43 to 58 s each on one H100.", "single points in r²SCAN, with the search for lower states, in our DFT code, 13 runs (108 to 109 atoms): 103 to 761 s each on 8 vCPUs (AMD EPYC, AMD EPYC 9755, Intel Xeon).", "single points in r²SCAN, then r²SCAN+rVV10, then PBEsol, with the search for lower states, in our DFT code, 9 runs (109 atoms): 107 to 489 s each on 8 vCPUs (AMD EPYC, AMD EPYC 9755, Intel Xeon).", "single points in HSE06, then DD-PBE0, with the search for lower states, in our DFT code, 5 runs (109 atoms): 474 to 1,693 s each on 16 vCPUs (AMD EPYC, AMD EPYC 9755, Intel Xeon, Intel Xeon 6975P-C).", "relaxations of the film with the guest taken out, in r²SCAN at the searches' cutoff, in our DFT code, 4 runs (108 atoms): 291 to 600 s each on 4 vCPUs (AMD EPYC, AMD EPYC 9755, Intel Xeon).", "single points in HSE06, then DD-PBE0, with the search for lower states, in our DFT code, 2 runs (109 atoms): 25 to 36 s each on one H200.", "a stretch of the search for hops, in r²SCAN at the searches' cutoff, in our DFT code (109 atoms): 817 s on one H100.", "single points in HSE06, then DD-PBE0, with the search for lower states, in our DFT code, 2 runs (109 atoms): 30 to 34 s each on one H100."]}